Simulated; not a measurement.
{"step": "Al(CH3CH(CH2)CH3)3* + ZrBr4* → Al(CH3CH(CH2)CH3)3Br* + ZrBr3*", "abbreviations": {"CH3CH(CH2)CH3": "isobutyl, C4H9"}, "face": "D0₂₃-ZrAl₃(110)", "about": "Part of a network of reactions for the thermal atomic layer deposition of ZrAl3 on itself. The slab was cut from the crystal at rev-vdW-DF2's lattice (a = 4.007, c = 17.296 Å), and is 8.6 Å thick, with its lowest 57% of atoms held and Al outermost. In rev-vdW-DF2 it had the lowest surface energy of 26 endings of 5 low-index faces that aren't polar, each in its smallest cell, at chemical potentials midway between those of the film's equilibria with its two neighbouring solids. In rev-vdW-DF2's tests of this slab with Cl, CO and an adatom, a finer k-mesh than the energies' moved an energy of adsorption by up to 0.03 eV (1.9%), a wider cell (where the site was the same) by 0.01 eV (0.7%), and more held layers by 0.05 eV (3.6%), where the percentages are of those energies' mean size. The film is taken to be this form of the crystal, though it may grow in another, or be amorphous.", "method": "Plane-wave PAW DFT in our DFT code. rev-vdW-DF2 made the structures and vibrations, from starts that learned potentials proposed, and r²SCAN+rVV10, optB88-vdW and RPBE are single points on those structures. optB88-vdW is close kin to rev-vdW-DF2, so their agreement shows little, and RPBE has no dispersion, so it binds large fragments too weakly. A star marks what is adsorbed. Each fragment is alone in its cell on a clean face, where a film that grows is crowded and rough. Energies are electronic, with no zero-point energy unless they say so. The slab is Al110Zr30, with its lowest 80 atoms held, in a cell of 2.45 nm² by 27.5 Å, with a dipole correction. Its k-mesh is 2×2 shifted for structures and 2×2 shifted for energies, which are extrapolated from a Gaussian smearing of 0.2 eV. Each energy had a search for lower electronic states. rev-vdW-DF2's also tested for a magnet, and the other methods have spin only where it found one. Reactants and products are each at their lowest found, and apart, from runs that aren't among those timed here. For a metal complex that any cycle doses, a whole silane, H2, O2, O3 and N2O, that is only among the forms in which it lands from the gas.", "search": "The learned potential PET-MAD began 36 scans and 80 guesses with the bonds half made, and refined the lowest.", "known_errors": ["Against 9 binding energies of H, O and small molecules on Ru, Rh and Ir, derived from measurements, the mean absolute error was 0.33 eV (29% of the mean size) in rev-vdW-DF2, 0.49 (43%) in r²SCAN+rVV10, 0.33 (29%) in optB88-vdW and 0.29 (25%) in RPBE. In rev-vdW-DF2, all of them were too strong. RPBE's error is mostly that of NH₃ and two alkanes, which it binds too weakly or not at all. In rev-vdW-DF2, 7 differences between them of over 0.2 eV (0.61 on average) were 25% off, and 100% had the right sign. So rev-vdW-DF2 missed our pass mark (0.2 eV and 25%, with differences under 50% off and 85% right in sign). Trends between faces are barely tested. No measured case had a halogen, a precursor or a large ligand, or was on Mo or a compound.", "In all 26 whole reactions that were checked against tabulated enthalpies (of metal halides, carbonyls and RuO₄), all four methods put the way from the gaseous precursor to the film too far uphill, by a mean 1.6 to 1.9 eV a molecule (47% to 57% of the mean size). Their spread doesn't show this error, and how it's shared among the steps is unknown.", "A random 162 steps were searched again on PET-MAD alone, about three times as hard and from another seed. In rev-vdW-DF2 its top was over 0.1 eV lower (about 14% of a typical barrier) in 24, and that much higher in 11. Only 10 of the lower ones were converged saddles that lead to the products, and those were at most 0.5 eV lower.", "As a test of the program alone, VASP made r²SCAN+rVV10 single points on the same structures for 1099 steps of smaller fragments without spin. Its barriers differed from our DFT code's by a mean 0.004 eV (0.6% of their mean size), and by at most 0.03."], "outcome": "Its barrier is unknown, which doesn't show that the step is slow. DFT converged no saddle on the lowest proposed path, and gave no sound estimate of its top.", "notes": ["Al(CH3CH(CH2)CH3)3* has no energy, as it relaxed to Al(CH3CH(CH2)CH3)* + 2 CH3CH(CH2)CH3*.", "Whatever has over nine atoms other than H is in a wider cell than the rest. Each energy is taken against its own cell's clean slab."], "run_times": ["a search for a fragment's poses with the learned potential PET-MAD (180 atoms): 4,006 s on 16 vCPUs (Intel Xeon).", "a search for a step's saddles with the learned potential PET-MAD (185 atoms): 10,341 s on 16 vCPUs (AMD EPYC).", "rev-vdW-DF2 search for a saddle and its ends in our DFT code, with the learned potential PET-MAD choosing the steps (185 atoms): 3,646 s on 16 vCPUs (AMD EPYC).", "rev-vdW-DF2 relaxation of a slab in our DFT code (140 atoms): 65 s on 16 vCPUs (AMD EPYC).", "rev-vdW-DF2 single point on a slab in our DFT code, with a search for lower electronic states, 2 runs (140 atoms): 97 to 773 s each on 16 vCPUs (Intel Xeon).", "r²SCAN+rVV10 single point on a slab in our DFT code, with a search for lower electronic states (140 atoms): 175 s on 16 vCPUs (AMD EPYC).", "optB88-vdW single point on a slab in our DFT code, with a search for lower electronic states (140 atoms): 56 s on 16 vCPUs (AMD EPYC).", "RPBE single point on a slab in our DFT code, with a search for lower electronic states (140 atoms): 41 s on 16 vCPUs (AMD EPYC).", "rev-vdW-DF2 relaxation of a held top in our DFT code, with the learned potential PET-MAD choosing the steps (185 atoms): 342 s on 16 vCPUs (Intel Xeon)."]}